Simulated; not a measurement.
{"formula": "KAgO", "space_group": "I4/mmm", "property": "point defect", "of": {"defect": "Ba on K's site"}, "method": {"name": "r²SCAN supercell at one k-point, searched from several starting structures in PBEsol, relaxed in VASP, given its energies by single points in our DFT code, corrected for its size, and set against HSE06's band edges", "program": "VASP 6.6.1 for the supercells' structures, with our DFT code for their energies, our DFT code for the band edges and the permittivity, and pydefect 0.10.1 for the correction", "known_error": "Twenty donors' levels were 0.15 eV from measured ones on average, but the seven deeper than 0.1 eV were 0.4 off and the worst 1.4; formation energies were 0.5 eV off for Schottky and Frenkel pairs, nearly all in halides, and a like calculation of neutral oxygen vacancies was 0.8 eV off. All those tests but the oxygen vacancies' had VASP's energies for the supercells, and not our DFT code's. The cells weren't relaxed again in our DFT code, which would usually change the energies only slightly."}, "notes": ["Charges from +1 to −1 were calculated, in a supercell of 48 atoms whose images lie 10.9 Å apart. There, at one mean-value k-point, away from Γ, VASP relaxed ten defect structures with PBEsol, and then, with r²SCAN, the best at each charge that the defect held. A relaxation stops, often at its first step in the second functional, once it is predicted to gain under 4 meV more in the first or 8 meV in the second, and that gain is counted. One that runs out of steps may have up to 50 meV left. The size correction (after Kumagai and Oba) uses a static permittivity of 5.0 to 6.3 by axis.", "The remaining notes are on the crystal's structure and ground state.", "r²SCAN puts Cu's and Ag's filled d levels too high, so such a compound's gap is typically 0.8 to 1.5 eV too narrow, and can close."], "caution": "Some of these results are doubtful; see the notes after them.", "structure": {"cell": {"a": 9.837, "c": 5.447}, "sites": [["K", "8i", 0.3213, 0, 0], ["Ag", "8h", 0.3513, 0.3513, 0], ["O", "8j", 0.2049, 0.5, 0]], "relaxed_in": "r²SCAN", "starting_structure": "a measured one from the Crystallography Open Database"}, "values": {"host_band_gap_eV": 2.94, "stable_charges": [1, 0], "further_charges_may_be_stable": true, "transition_levels": [{"charges": "+1/0", "above_valence_band_eV": 2.9, "below_conduction_band_eV": 0.04, "kind": "probably a shallow donor"}], "formation_energy_with_fermi_level_at_valence_band_top_eV": {"+1": -0.91, "0": 1.99}, "formation_energy_with_fermi_level_in_mid_gap_eV": 0.56, "growth_for_these_energies": {"favours_the_defect": "most", "chemical_potentials_from_elements_at_0_K_eV": {"Ba": -3.96, "K": -1.11}, "in_equilibrium_with": ["elemental Ag", "solid BaO from the Materials Project"]}, "unpaired_electrons": {"+1": 0, "0": 1}}, "ground_state": {"method": "r²SCAN", "program": "our DFT code", "energy_above_hull_meV_per_atom": 0, "magnetic_order": "none"}, "notes_on_the_results": {"notes": ["Aligned by the mean electrostatic potential, HSE06's valence-band top lies 0.75 eV below r²SCAN's, and its conduction-band bottom 0.31 eV above r²SCAN's, whose gap is 1.88 eV with the supercell's settings. Unless it is said below, a deep level stays put while those edges move, so its depth changes by that edge's shift.", "The formation energies and levels are from single points in our DFT code with r²SCAN, at the same k-point, on the structures that VASP relaxed: the perfect cell's and the defect's at charges of +1 and 0. The elements' energies are our DFT code's too, as the chemical potentials are. The structures, the spins and the orbitals that decide which states count are VASP's. So are r²SCAN's own gap and band edges above.", "At a charge of 0 the electron has a wide orbital made of the band's own states, so that electron's energy is counted from the conduction-band bottom, and moves with it from r²SCAN to HSE06.", "At a charge of +1, it has 4 O at 2.57 to 2.68 Å, where K had 4 O at 2.67 to 2.74 Å. At a charge of 0, with one unpaired electron, it has 4 O at 2.59 to 2.69 Å, where K had 4 O at 2.67 to 2.74 Å.", "At a charge of −1 the extra electrons spread widely from each of the search's usual starting structures that settled in PBEsol, whose conduction band lies too low. So four distorted starting structures were relaxed again at a k-point where that band lies 0.26 eV higher. None gave a settled structure with those electrons localised in the gap. A DX centre isn't ruled out.", "O₂ is taken as no richer than at 1000 K and 1 bar, and all else is at 0 K. With the Fermi level less than 0.91 eV above the valence-band top its energy is below zero, so it would form until it had pushed the Fermi level back.", "The level (+1/0) is probably shallow, since nearly all of its depth is the correction for the cell's size. Only the nearest neighbours are listed, so longer bonds may be left out. HSE06 often makes so wide a gap too narrow, by a few tenths of an eV or, in the widest, by over 2 eV, so levels may lie further from one edge or both than is given, and one just inside the true gap may be missed. The edges' error also passes into the formation energies of charged states, and of those with a shallow or localised carrier."]}, "run_times": {"this_property": ["Our DFT code, r²SCAN single point (12 atoms, 45 k-points): 5 s on 4 vCPUs (Intel Xeon).", "Our DFT code, HSE06 single point with band energies (12 atoms, 45 k-points, bands at 2 k-points): 47 s on 16 vCPUs (Intel Xeon).", "Our DFT code, r²SCAN single point with band energies (12 atoms, 81 k-points, bands at 4 k-points): 7 s on 4 vCPUs (Intel Xeon).", "Our DFT code, r²SCAN DFPT Γ-point phonons, permittivity and Born charges with their ground state (12 atoms, 81 k-points, further k-points of its own for the field's response): 36 s on 16 vCPUs (AMD EPYC).", "pydefect, finite-size charge corrections, 9 runs: 2 to 3 s each on 4 vCPUs (Intel Xeon), summing to 20 s.", "Our DFT code, r²SCAN single point, 3 runs (48 atoms, 1 k-point): from 26 s to 1.8 min (spin-polarised) on 4 vCPUs (Intel Xeon), summing to 2.9 min.", "Its runs, timed or not, include those on the perfect crystal, and any on an element, but not those behind its hull of competing phases."]}}